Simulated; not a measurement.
{"formula": "Sc5Mg2Hf", "space_group": "I4/mmm", "property": "electric field gradients and quadrupole couplings", "method": {"name": "r²SCAN", "program": "dft", "known_error": "In our tests on 74 crystals, 83 quadrupole couplings of various elements lay typically 10% from the measured ones, and within 25% four times in five, though small ones can be far off."}, "notes": ["The gradients are for atoms at rest. Vzz is the tensor's principal value of largest size. A coupling is the size of eQVzz/h, for the isotope's tabulated quadrupole moment Q (Stone, IAEA, INDC(NDS)-0833, 2021). A site's number counts its element's sites in the structure's order.", "Spin–orbit coupling is left out, which can move the gradients at and beside Hf. In our tests it moved some heavy elements' by next to nothing, and Bi's in Bi₂Se₃ by over half."], "caution": "Some of these results are doubtful; see the notes after them.", "structure": {"cell": {"a": 4.643, "c": 17.668}, "sites": [["Sc", "2a", 0, 0, 0], ["Sc", "8g", 0, 0.5, 0.1226], ["Mg", "4e", 0, 0, 0.2499], ["Hf", "2b", 0, 0, 0.5]], "relaxed_in": "r²SCAN", "starting_structure": "a calculated one from the Alexandria database"}, "values": {"sites": {"Sc1": {"Vzz_1e21_V_per_m2": 2.59, "asymmetry": 0.0, "Vzz_axis": "along c", "isotope": "45Sc", "quadrupole_coupling_size_MHz": 13.8, "highest_NQR_line_MHz": 2.96}, "Sc2": {"Vzz_1e21_V_per_m2": 0.56, "asymmetry": 0.97, "Vzz_axis": "at right angles to c", "isotope": "45Sc", "quadrupole_coupling_size_MHz": 3.0, "highest_NQR_line_MHz": 0.579}, "Mg": {"Vzz_1e21_V_per_m2": -0.44, "asymmetry": 0.0, "isotope": "25Mg", "quadrupole_coupling_size_MHz": 2.14, "highest_NQR_line_MHz": 0.641}, "Hf": {"Vzz_1e21_V_per_m2": 4.59, "asymmetry": 0.0, "isotope": "177Hf", "quadrupole_coupling_size_MHz": 374, "highest_NQR_line_MHz": 80.2}}}, "ground_state": {"method": "r²SCAN", "program": "dft", "energy_above_hull_meV_per_atom": 22, "magnetic_order": "none"}, "notes_on_the_results": {"notes": ["At Mg and Hf, a coarser mesh of k-points may change the gradient by up to a quarter, or by 0.04 × 10²¹ V/m² where it is small.", "Where the asymmetry is near 1, Vzz's sign and axis say little."]}, "run_times": {"this_property": ["r²SCAN single point with electric field gradients (8 atoms, 2,352 k-points): 18 s on 16 vCPUs (AMD EPYC).", "r²SCAN single point with electric field gradients (8 atoms, 1,125 k-points): 28 s on 4 vCPUs (AMD EPYC).", "Together these used 6.7 vCPU-minutes."]}}